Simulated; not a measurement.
{"property": "adsorption energy", "adsorbate": "AlEt3", "adsorbate_name": "triethylaluminium", "adsorbate_formula": "C6H15Al", "surface": "bare cubic TaN(100), distorted", "series": ["Adsorption of compounds of Al on bare cubic TaN(100), distorted, changing the ligands"], "definition": "The energy of the slab with one adsorbate, less those of the relaxed clean slab and the free adsorbate, so that a negative one means binding. It has no zero-point, thermal or spin–orbit term.", "method": "Plane-wave PAW DFT, with a dipole correction and Gaussian smearing of 0.2 eV, extrapolated to none. r²SCAN+rVV10 relaxed the slabs at a cutoff of 570 eV with a Γ-centred 3×3 mesh. rev-vdW-DF2 and vdW-DF2 each relaxed the lowest structure and its references again, with no search of its own (so a looser form may be lower in it) and with the slab scaled to its own lattice, at 510 eV (570 for vdW-DF2). The free adsorbate is in a box, at Γ with 0.01 eV of smearing, relaxed from a conformer that the learned potential OrbMol chose. The DFT code's cutoffs are the middle of a smooth edge, and its single points have its search for lower electronic states. The slab's runs have no spin.", "slab": "The slab was cut from the bulk crystal, with 3 atomic layers. The lowest is held at the bulk's places. The best arrangements from annealing with the learned potential PET-MAD-S were at most 0.01 eV lower in DFT. Its cell has 48 Ta and 48 N, and one adsorbate on one side, which is 0.65 per nm².", "search": "The learned potential PET-MAD with D3 and another learned potential proposed poses from 240 starts and 48 further moves. DFT took a few steps in 10 trials, and went on to relax 4. The search was for the whole molecule, and didn't look for its reactions, whose products may lie much lower. Starts were put in contact, so a barrier may lie between the gas and a structure here.", "known_errors": "Against 5 measured energies of small molecules on RuO₂, IrO₂ and TiN, r²SCAN+rVV10 failed our check. It missed them by 0.47 eV on average (41% of their mean), mostly binding too strongly. The other methods' errors in the energies were 31% in rev-vdW-DF2, 17% in vdW-DF2 and 36% in RPBE. None of those adsorbates had Al. Against the RPA on its own structures, on Cu, Ru, Mo and TiN, r²SCAN+rVV10 bound molecules more strongly by 0.42 eV on average (44%, in 38 cases), and atoms and radicals by 0.45 eV (12%, in 17). rev-vdW-DF2 did so by 21% and 13%. In 70 random cases, two searches that were at least as thorough as this one differed by over 0.05 eV in five (by up to 1.2 eV, or about 50%), and in a sixth only one of them found a minimum with the molecule whole. So a lower structure is missed in a few per cent or more. In 25 cases, 1.3 to 2 times the area moved the energy by 0.02 eV on average (1%), and 0.19 at most. On ten metallic faces two more held layers moved CO's and O's energies by 0.06 eV on average (2%), and by 0.13 at most. ", "notes": ["Real cubic TaN has vacancies. This perfect, thin slab distorts, which lifts one top N in four and lowers the energy by about 0.17 eV for each top Ta. That pattern is this cell's, not a measured one, and an adsorbate can change it.", "The energies count from a single molecule, but its vapour can be largely dimers or larger clusters, from which it would bind less strongly.", "The energies here count from a higher, metastable form."], "adsorption_energy_eV": {"r²SCAN+rVV10": -2.65, "rev-vdW-DF2": -2.14, "vdW-DF2": -1.59}, "agreement": "The 3 functionals agree on the sign. They span 1.06 eV, or 40% of r²SCAN+rVV10's value.", "log10_of_the_desorption_rate_per_s": {"about": "Only an estimate, which takes the binding energy for the barrier. Its prefactor of 1e16 per second is assumed, and could be off by two or three powers of ten. Each 0.1 eV of error in the energy is about another, and r²SCAN+rVV10 mostly binds too strongly, so the true rate is probably higher, and may lie outside the range. A reaction may come first.", "150 °C": {"r²SCAN+rVV10": -16, "range_over_the_functionals": [-16, -3]}, "300 °C": {"r²SCAN+rVV10": -7, "range_over_the_functionals": [-7, 2]}}, "in_r²SCAN+rVV10": {"geometry": {"about": "A bond here is a distance within 0.4 Å of the sum of two covalent radii, or 0.3 Å with H.", "binding": "Its Al is bonded to 1 N of the surface; 2 of its C are each bonded to 1 Ta of the surface; 2 of its H are each bonded to 1 Ta of the surface.", "bonds_to_the_surface": {"adsorbate Al (which had bonds to 3 C) to surface N (which had bonds to 5 Ta)": {"ang": [1.89], "bond_index_ICOBI": [0.62]}, "adsorbate C (which had bonds to 1 C, 2 H and 1 Al) to surface Ta (which had 5 N among its neighbours)": {"ang": [2.58, 2.66], "bond_index_ICOBI": [0.24, 0.19]}, "adsorbate H (which had bonds to 1 C) to surface Ta (which had 5 N among its neighbours)": {"ang": [2.23, 2.25], "bond_index_ICOBI": [0.06, 0.05]}}, "height_of_its_lowest_C_over_the_outermost_N_ang": 1.87, "its_most_changed_bonds_free_and_adsorbed_ang": {"Al–C": [[1.963, 2.072], [1.963, 2.048], [1.963, 1.974]], "C–H": [[1.092, 1.102], [1.092, 1.1], [1.092, 1.099], [1.099, 1.105]]}, "angles_free_and_adsorbed_deg": {"at its bonded Al": [[119.9, 120.0, 120.1], [106.8, 115.0, 116.1]]}, "largest_move_in_the_slab_but_for_H_ang": {"N": 0.26}, "shortest_distance_to_its_periodic_images_ang": 6.26}, "parts_of_the_energy_eV": {"straining_the_slab": 0.31, "straining_the_adsorbate": 1.08, "between_its_periodic_images_without_the_slab": 0.0, "joining_the_two_in_those_shapes": -4.04}, "rVV10's_term_within_the_whole_eV": -0.77, "bader_charges_e": {"net_on_the_adsorbate's_atoms": 0.07, "at_its_closest_bonds_before_and_after": {"adsorbate Al (which had bonds to 3 C)": [2.32, 2.41], "surface N (which had bonds to 5 Ta)": [-1.67, -1.89], "adsorbate C (which had bonds to 1 C, 2 H and 1 Al)": [-0.7, -0.71], "adsorbate H (which had bonds to 1 C)": [-0.03, -0.04]}}, "dipole_of_the_free_adsorbate_debye": 0.01, "work_function_clean_and_covered_eV": [3.35, 3.15], "d_band_centre_of_the_clean_site_from_the_fermi_level_eV": {"Ta": 0.54}, "other_relaxed_structures": [{"binding": "Its Al is bonded to 1 N of the surface; 2 of its C are each bonded to 1 Ta of the surface; 1 of its H is bonded to 1 Ta of the surface.", "closest_bonds": ["adsorbate Al (which had bonds to 3 C) to surface N (which had bonds to 5 Ta), 1.86 Å", "adsorbate C (which had bonds to 1 C, 2 H and 1 Al) to surface Ta (which had 5 N among its neighbours), 2.52 Å"], "energy_from_the_same_zero_eV": -2.63}, {"binding": "Its Al is bonded to 1 N of the surface; 2 of its C are each bonded to 1 Ta of the surface; 2 of its H are each bonded to 1 Ta of the surface.", "closest_bonds": ["adsorbate Al (which had bonds to 3 C) to surface N (which had bonds to 5 Ta), 1.87 Å", "adsorbate C (which had bonds to 1 C, 2 H and 1 Al) to surface Ta (which had 5 N among its neighbours), 2.57 Å"], "energy_from_the_same_zero_eV": -2.62}, {"binding": "Its Al is bonded to 1 N of the surface; 2 of its C are each bonded to 1 Ta of the surface; 1 of its H is bonded to 1 Ta of the surface.", "closest_bonds": ["adsorbate Al (which had bonds to 3 C) to surface N (which had bonds to 5 Ta), 1.91 Å", "adsorbate C (which had bonds to 1 C, 2 H and 1 Al) to surface Ta (which had 5 N among its neighbours), 2.51 Å"], "energy_from_the_same_zero_eV": -2.6}], "structure": {"about": "In Å, from the slab's nearest atom, with z along the outward normal.", "cell_ang": [[12.409, 0.0, 0.0], [0.0, 12.409, 0.0], [0.0, 0.0, 26.0]], "adsorbate": ["Al -0.80 -0.04 1.71", "C -3.32 1.68 2.29", "C -1.87 1.70 1.79", "H -3.73 2.69 2.43", "H -3.99 1.16 1.58", "H -3.42 1.15 3.23", "H -1.23 2.11 2.58", "H -1.79 2.55 1.08", "C 1.58 -1.35 2.65", "C 0.59 -0.26 3.10", "H 2.13 -1.03 1.74", "H 2.35 -1.57 3.39", "H 1.09 -2.29 2.41", "H 0.16 -0.55 4.07", "H 1.13 0.67 3.28", "C -3.38 -1.69 2.20", "C -1.93 -1.77 1.71", "H -3.47 -1.14 3.13", "H -4.03 -1.15 1.49", "H -3.82 -2.68 2.36", "H -1.86 -2.66 1.06", "H -1.30 -2.14 2.54"], "nearest_atoms_of_the_slab": ["N 0.00 0.00 0.00", "Ta -1.54 1.45 -0.84", "Ta -1.54 -1.48 -0.83", "N -3.19 -3.12 -0.83", "N -3.19 3.09 -0.82", "N -0.05 3.10 -0.62", "N -0.05 -3.13 -0.62", "Ta -4.89 -1.64 -0.92", "N -3.26 -0.01 -0.80", "Ta -4.89 1.62 -0.92", "Ta 1.33 -1.45 -0.90", "N 3.00 -0.01 -0.79", "Ta -1.53 -4.77 -0.92", "Ta -1.53 4.74 -0.92", "N -6.35 -0.01 -0.59", "N 3.00 -3.11 -0.80", "N -6.29 -3.12 -0.22", "N -6.29 3.10 -0.23", "Ta 1.33 1.43 -0.90", "Ta 4.67 -1.68 -0.89"]}}, "as_the_other_functionals_relaxed_it": {"rev-vdW-DF2": {"lattice_longer_by_percent": 0.4, "bond_from_its_Al_to_N_ang": 1.9}, "vdW-DF2": {"lattice_longer_by_percent": 2.9, "binding": "Its Al is bonded to 1 N of the surface; 2 of its H are each bonded to 1 Ta of the surface; 1 of its C is bonded to 1 Ta of the surface.", "bond_from_its_Al_to_N_ang": 1.95, "note": "Relaxed again without the adsorbate, its slab ended 0.05 eV below its first form in this functional, and its energies count from that lower one."}}, "orbital_levels_from_the_vacuum_eV": {"about": "An empty level within 1.2 eV of the vacuum is left out.", "r²SCAN+rVV10": {"free_adsorbate": {"highest_filled": -5.91}}}, "runs_below": "They are those on the slab with its adsorbate, and any that ran out of memory. The references' had like inputs, and are left out with their warnings. The first steps were stopped after six on purpose, which the DFT code can call a failure.", "run_times": ["run in the DFT code that needed more memory, 15 runs: 126 to 318 s each on 8 vCPUs (AMD EPYC).", "relaxations with a learned potential, and not DFT (118 atoms): 54 s on one shared H100.", "search for poses with the learned potential PET-MAD-S 1.6.0 and D3 (118 atoms): 2,630 s on 16 vCPUs (AMD EPYC).", "r²SCAN+rVV10 first steps from several poses in the DFT code, 3 runs (118 atoms): 1,296 to 2,654 s each on 16 vCPUs (AMD EPYC).", "r²SCAN+rVV10 relaxation, 4 runs (118 atoms): 1,251 to 1,872 s each on 16 vCPUs (AMD EPYC).", "r²SCAN+rVV10 single point, 4 runs (118 atoms): 557 to 1,136 s each on 16 vCPUs (AMD EPYC).", "rev-vdW-DF2 relaxation (118 atoms): 1,040 s on 16 vCPUs (AMD EPYC).", "rev-vdW-DF2 single point (118 atoms): 170 s on 16 vCPUs (AMD EPYC).", "vdW-DF2 relaxation (118 atoms): 2,564 s on 16 vCPUs (AMD EPYC).", "vdW-DF2 single point (118 atoms): 239 s on 16 vCPUs (AMD EPYC)."]}